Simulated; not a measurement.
{"formula": "MgAu4Zn2Sn", "space_group": "R-3m", "property": "optical response and colour of a metal", "method": {"name": "r²SCAN", "program": "dft", "known_error": "In our tests on 21 metals, its reflectance near 633 nm missed the measured one by 4 percentage points in the median, but by 19 to 28 in copper, TiN and AuAl₂, and in an earlier test by 38 in VN."}, "notes": ["The spectrum is that of independent particles, without local fields or spin–orbit coupling. The free electrons' damping isn't calculated, but taken as 0.1 eV. The transitions between bands are smeared by 0.1 eV, and their lifetimes, which would smooth peaks and dips, are left out.", "A reflectance is a flat surface's at normal incidence, and the colour is that of its mirror reflection in daylight. They and ε are means over polarisations. The film is free-standing and has that mean ε, and the sunlight is AM1.5G. The sphere is far smaller than the wavelength, and a value for a range is a mean over photon energy.", "r²SCAN puts the filled d bands of Au too high, so any transitions from them begin too low, in a true metal by some tenths of an eV.", "The lowest plasmon is taken as the first energy at which ε₁ rises through zero with an ε₂ under 2, or under 5 if that zero is sharp. The strongest peak of energy loss can lie far higher. Over 8 eV ε₁ often grazes zero, so the plasmon can be many eV wide, and another zero could have counted. Its energy hasn't been tested against measurement."], "structure": {"cell": {"a": 4.467, "c": 25.126}, "sites": [["Mg", "3a", 0, 0, 0], ["Au", "6c", 0, 0, 0.1113], ["Au", "6c", 0, 0, 0.3797], ["Zn", "6c", 0, 0, 0.267], ["Sn", "3b", 0, 0, 0.5]], "relaxed_in": "r²SCAN", "starting_structure": "a calculated one from the Alexandria database"}, "values": {"unscreened_plasma_energy_of_free_electrons_eV": 7.8, "least_unscreened_plasma_energy_over_polarisations_eV": 7.63, "polarisation_of_plasmon_and_onset": "none, as they are those of the mean ε", "lowest_plasmon_eV": 10.64, "interband_onset_eV": null, "reflectance_percent": {"450 nm": 79, "550 nm": 80, "633 nm": 82, "650 nm": 82}, "permittivity_at_633_nm": {"ε1": -23, "ε2": 14}, "interband_ε2": {"0.5 eV": 98, "0.75 eV": 62, "1 eV": 53, "1.25 eV": 31, "1.5 eV": 22, "2 eV": 13, "3 eV": 5.4, "5 eV": 4.0}, "plasmonic_quality_−ε1/ε2_at_633_nm": 1.7, "colour_CIELAB": {"L*": 92, "a*": 1, "b*": 1, "C*": 1}, "sunlight_absorbed_by_an_opaque_piece_percent": 16, "daylight_through_a_10_nm_film_percent": 23, "width_of_hyperbolic_range_eV": 0.0, "absorption_of_a_small_sphere_in_water_um2_per_um3": {"400 to 700 nm": 10, "700 to 1350 nm": 1.7}, "mean_interband_ε2_from_800_to_2500_nm": 49}, "ground_state": {"method": "r²SCAN", "program": "dft", "energy_above_hull_meV_per_atom": 84, "magnetic_order": "none"}, "notes_on_the_results": {"notes": ["The free electrons' plasma energy is 7.80 eV (7.6 across c and 8.1 along c). The mean ε₁ first rises through zero at 8.11 eV, but with an ε₂ of 2.5 that is too damped to count as a plasmon. With such a loss a zero counts only if its width is under a fifth of its energy, and this one's width is more than that energy. The lowest zero that is sharp, or has little loss, is the plasmon at 10.64 eV.", "The mean ε₂ of the transitions between bands is already over 1 at 0.3 eV, the lowest energy that is looked at, so no onset is given. A clear window, in which it stays under 1 just above the plasmon, is looked for only where the plasmon lies under 5 eV.", "At 633 nm, by axis, ε is −20 + 17i across c and −30 + 9.2i along c. Depending on the polarisation, it reflects 78% across c and 90% along c, a contrast of 13 points by the unrounded values.", "The absorption of a small sphere of it in water has no strong, clear peak between 0.5 and 5 eV, but rises to 116 μm² per μm³ by 5 eV. The sphere's plasmon needs ε₁ near −3.5 and a small ε₂."]}, "run_times": {"this_property": ["r²SCAN single point with independent-particle optics (8 atoms, 400 k-points, 107 bands, k·p interpolation between the k-points): 51 s on 4 vCPUs (AMD EPYC)."]}}